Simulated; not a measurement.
{"formula": "(NH4)2Nd2(CO3)(C2O4)3·2H2O", "space_group": "P-1", "property": "effective masses", "method": {"name": "r²SCAN+rVV10 without spin–orbit coupling or phonons, as the bare bands' conductivity masses, averaged over each edge's carriers at 300 K", "program": "Our DFT code and BoltzTraP2 26.3.1"}, "notes": ["A carrier's mass is the harmonic mean over directions.", "The distance to the next band is the least at one k-point, among the states within 0.1 eV of the edge.", "A density-of-states mass gives the effective density of states at 300 K, and can lie under the conductivity mass where a band isn't parabolic.", "Real 4f levels, which are left out, can lie within the gap, and then take the place of a band edge.", "Values are capped at 50 mₑ. A heavier mass is only rough, and the interpolation's noise can make it far too light.", "Coordinates of k are in the reciprocal axes of the conventional cell.", "The remaining notes are on the crystal's structure and ground state.", "Nd is calculated as trivalent, with its 4f electrons held in the core, so their moment and levels are left out. Its PAW file is pslibrary's, regenerated with an added f projector that was set by agreement with VASP.", "The gap in r²SCAN+rVV10 is usually too narrow, but the 4f levels that are left out, above all Pr's and Tb's, can really lie inside a wide gap, and make the real one narrower still."], "caution": "Some of these results are doubtful; see the notes after them.", "values": {"electron_mass_mₑ": 11, "electron_masses_by_direction_mₑ": {"along [01−1]": 5.3, "at 5° from [011]": 14, "at 3° from the normal to the bc plane": "over 50"}, "electron_density_of_states_mass_mₑ": 8.5, "effective_density_of_conduction_states_at_300_K_per_cm3": 6.3e+20, "conduction_bottom_at": "zone-boundary point k = (0.5, 0.5, 0.5)", "distance_to_the_next_conduction_band_eV": 0.08, "hole_mass_mₑ": 4.2, "hole_masses_by_direction_mₑ": {"along [01−1]": 1.7, "at 21° from [1−10]": 9.2, "at 12° from [111]": "over 50"}, "hole_density_of_states_mass_mₑ": 6.0, "effective_density_of_valence_states_at_300_K_per_cm3": 3.7e+20, "valence_top_at": "Γ", "distance_to_the_next_valence_band_eV": 0.18}, "structure": {"cell": {"a": 8.571, "b": 9.467, "c": 10.318, "alpha": 73.3, "beta": 87.61, "gamma": 80.06}, "sites": [["N", "2i", 0.1827, 0.3438, 0.3595], ["N", "2i", 0.2822, 0.7968, 0.8515], ["H", "2i", 0.1688, 0.6461, 0.1597], ["H", "2i", 0.1449, 0.6705, 0.3036], ["H", "2i", 0.1451, 0.2619, 0.327], ["H", "2i", 0.1443, 0.3353, 0.4563], ["H", "2i", 0.1362, 0.4496, 0.3006], ["H", "2i", 0.1978, 0.7883, 0.7877], ["H", "2i", 0.2453, 0.886, 0.891], ["H", "2i", 0.3049, 0.6992, 0.9305], ["H", "2i", 0.3048, 0.3296, 0.3582], ["H", "2i", 0.3576, 0.4441, 0.0603], ["H", "2i", 0.3853, 0.813, 0.799], ["H", "2i", 0.4338, 0.5369, 0.1355], ["Nd", "2i", 0.1952, 0.3086, 0.8177], ["Nd", "2i", 0.354, 0.9, 0.41], ["C", "2i", 0.0127, 0.9365, 0.5669], ["C", "2i", 0.0174, 0.5731, 0.9479], ["C", "2i", 0.2664, 0.5703, 0.5431], ["C", "2i", 0.2871, 0.0218, 0.0825], ["C", "2i", 0.3052, 0.1356, 0.6342], ["C", "2i", 0.3585, 0.1494, 0.1131], ["C", "2i", 0.3934, 0.5747, 0.6442], ["O", "2i", 0.0326, 0.3062, 0.0257], ["O", "2i", 0.0897, 0.6517, 0.2294], ["O", "2i", 0.0942, 0.5586, 0.8447], ["O", "2i", 0.101, 0.0732, 0.3518], ["O", "2i", 0.1432, 0.8504, 0.5844], ["O", "2i", 0.1581, 0.1597, 0.6555], ["O", "2i", 0.1726, 0.4801, 0.583], ["O", "2i", 0.2427, 0.0454, 0.9618], ["O", "2i", 0.2697, 0.6598, 0.426], ["O", "2i", 0.2827, 0.9067, 0.1776], ["O", "2i", 0.3407, 0.5398, 0.0815], ["O", "2i", 0.3694, 0.0647, 0.5503], ["O", "2i", 0.3694, 0.264, 0.0164], ["O", "2i", 0.4047, 0.4756, 0.7557], ["O", "2i", 0.4045, 0.1287, 0.2319], ["O", "2i", 0.4017, 0.187, 0.6964], ["O", "2i", 0.4738, 0.6782, 0.6058]], "relaxed_in": "r²SCAN+rVV10", "starting_structure": "a measured one from the Crystallography Open Database"}, "ground_state": {"method": "r²SCAN+rVV10", "program": "our DFT code", "energy_above_hull_meV_per_atom": 29, "magnetic_order_without_4f_moments": "none"}, "notes_on_the_results": {"notes": ["Electrons, whose edge lies at the zone-boundary point k = (0.5, 0.5, 0.5): 5.31 mₑ along [01−1], 14.0 at 5° from [011] and 89 at 3° from the normal to the bc plane, with a harmonic mean of 11.1. Their density-of-states mass, with all bands and valleys, is 8.54 mₑ. At the edge's own wavevector, the next band lies 0.15 eV higher. Among the states within 0.1 eV of the edge, that vertical distance falls to about 0.08 eV.", "Holes, whose edge lies at Γ: 1.66 mₑ along [01−1], 9.16 at 21° from [1−10] and 310 at 12° from [111], with a harmonic mean of 4.19. Their density-of-states mass, with all bands and valleys, is 5.97 mₑ. At the edge's own wavevector, the next band lies 0.30 eV lower. Among the states within 0.1 eV of the edge, that vertical distance falls to about 0.18 eV.", "HSE06 puts the conduction bottom at zone-boundary point k = (0, 0.5, 0.5), so the electrons' masses may differ from these."], "on_the_method": {"known_error": "We have no test on bands as narrow as its electrons' and holes', whose masses depend strongly on the functional, and whose real carriers often hop as small polarons."}}, "run_times": {"this_property": ["Our DFT code, r²SCAN+rVV10 single point with band energies, 5 runs (80 atoms, 18 k-points): from 18 s (bands at 20 k-points) to 1.8 min (bands at 320 k-points) on 16 vCPUs (AMD EPYC), summing to 5.5 min.", "BoltzTraP2, band interpolation and Boltzmann transport (80 atoms, 12 bands, 315 irreducible k-points): 6 s on 4 vCPUs (AMD EPYC).", "Together these used 88 vCPU-minutes."]}}